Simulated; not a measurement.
{"material": "amorphous Hf₀.₈Si₀.₂O₁.₄₅N₀.₃₆ on monolayer MoTe₂", "family": "amorphous insulators on monolayer channels", "design": {"channel": "MoTe2", "host": "Hf", "guest": "Si", "share": 0.2, "nitrogen": 0.2}, "what": "one periodic stack of amorphous Hf₀.₈Si₀.₂O₁.₄₅N₀.₃₆ and monolayer MoTe₂, with two interfaces", "formula": "Hf40Mo12H8N18O77Si10Te24", "method": "A stack is periodic, with one perfect trigonal prismatic sheet of 12 formula units between the two faces of a film of the insulator. The film was melted and quenched alone by the learned potential PET-MAD, with every mass set to 25 u, and four hydrogens on each face, which extra anions balance (two H₂O in an oxide). Restraints kept it within 21 Å, the anions apart, and each hydrogen on an anion near its face. That potential, with D3's dispersion, laid the sheet on the film and set the stack's height. Then r²SCAN+rVV10 relaxed its atoms for up to about eight steps at Γ, and r²SCAN at one other k-point lined up the sheet and the film's middle by the potentials at their atoms. The insulator's edges are medians over 6 cells of the glass alone, which PET-MAD quenched and r²SCAN relaxed. They are from PBE0 with 1/ε∞ of exact exchange, in one snapshot of PET-MAD's zero-point and 300 K vibrations. The sheet is cut from the 2H crystal, as r²SCAN+rVV10 relaxes that. Its edges are the free sheet's in HSE06, each moved as spin–orbit coupling moves r²SCAN's. The code is our DFT code, but for the crystal, the spin–orbit shifts and the glass's ε∞, which are VASP's.", "check_against_measurements": {"summary": "This method failed its check, against 20 barriers for holes by photoemission on MoS₂ and WS₂ of one or more layers. A change of insulator was 1.31 eV off (root mean square), where 0.5 was allowed and predicting no change gives 1.28. The values were 1.0 eV off, and the worst, one each of TiO₂ and ZnO, 2.5 eV. Three changes of channel on silica were 0.95 eV off, against 0.57. Six conduction edges by internal photoemission were from 0.4 eV too low to 1.4 eV too high. These figures are from before hydrogen was tethered to the anions in the melt. The channel's gap, which the barrier for electrons subtracts, is unchecked, as are the density, the permittivity and the bonds.", "properties": {}}, "caveats": ["The barriers rest on the dipoles of the film's faces, which the potential and the assumed amount of hydrogen set, and the standard errors leave that out. The potential feels no long-range field, and nothing keeps a film unpolarised. So a stack's barriers are for the film's middle, between faces whose own can differ by 2 eV. An insulator that is grown on a sheet may meet it quite differently, and its screening of the sheet's gap isn't included.", "A stack has a gap if r²SCAN gives it over 0.3 eV at its one k-point. The others are averaged in, and the mean is unsound if they are the majority.", "By our own rule, a cell is partly crystallised if its cations' strongest Bragg peak is over half a perfect crystal's. Glassy ones have 0.15 to 0.4 of it, and some lie between.", "The hybrid's gaps of these glasses can miss those of real films by about 2 eV either way. Silica's is 9.9 eV against a measured 8.9 (Afanas'ev and Stesmans, 2000).", "The quick quench leaves defects in some films, such as molecules of water, or silicon with under four anions."], "this_stack": {"electron_barrier_ev": 2.117, "hole_barrier_ev": 1.802, "r2scan_gap_at_one_k_point_ev": 1.503}, "mean_of_all_stacks": {"electron_barrier_ev": 1.583, "hole_barrier_ev": 2.334, "percent_with_a_gap": 100.0}, "partly_crystallised": false, "strongest_bragg_peak_of_the_cations": 0.187, "closest_pair_across_without_hydrogen": {"atoms": "Te–O", "angstrom": 3.13}, "hydrogens_on_no_anion": 0, "oxygens_with_two_or_more_hydrogens": 1, "silicons_with_under_four_anions": 0, "quench_ps": 13.8, "structure_from_learned_potential": {"lattice_angstrom": [[12.271, 0.0, 0.0], [-6.135, 10.627, 0.0], [0.0, 0.0, 23.962]], "sites_fractional": [["Mo", 0.1561, 0.6512, 0.0901], ["Te", 0.8245, 0.3201, 0.0158], ["Te", 0.822, 0.3194, 0.1654], ["Mo", 0.3237, 0.9852, 0.0898], ["Te", 0.9903, 0.6527, 0.0154], ["Te", 0.9905, 0.6512, 0.1661], ["Mo", 0.1574, 0.1524, 0.0917], ["Te", 0.8238, 0.8195, 0.018], ["Te", 0.8247, 0.819, 0.1668], ["Mo", 0.3221, 0.4833, 0.0922], ["Te", 0.9899, 0.1537, 0.0177], ["Te", 0.9902, 0.1532, 0.1663], ["Mo", 0.4922, 0.819, 0.0905], ["Te", 0.1575, 0.4853, 0.0161], ["Te", 0.1564, 0.4863, 0.1666], ["Mo", 0.491, 0.3205, 0.0902], ["Te", 0.1561, 0.985, 0.016], ["Te", 0.1577, 0.985, 0.1658], ["Mo", 0.6581, 0.6506, 0.0926], ["Te", 0.3219, 0.3174, 0.0161], ["Te", 0.3245, 0.3184, 0.1667], ["Mo", 0.8228, 0.9861, 0.0922], ["Te", 0.4907, 0.648, 0.0183], ["Te", 0.4906, 0.6519, 0.1665], ["Mo", 0.6574, 0.1521, 0.0899], ["Te", 0.3246, 0.818, 0.0152], ["Te", 0.3237, 0.8163, 0.1637], ["Mo", 0.8235, 0.4864, 0.0907], ["Te", 0.4906, 0.1527, 0.0151], ["Te", 0.491, 0.1539, 0.1634], ["Mo", 0.9912, 0.8182, 0.0915], ["Te", 0.6579, 0.4869, 0.0154], ["Te", 0.657, 0.4837, 0.1669], ["Mo", 0.9906, 0.3207, 0.0916], ["Te", 0.6581, 0.985, 0.0153], ["Te", 0.6558, 0.9863, 0.1662], ["O", 0.4474, 0.9865, 0.4945], ["N", 0.4701, 0.4048, 0.7645], ["Hf", 0.5514, 0.1203, 0.796], ["O", 0.071, 0.318, 0.5134], ["O", 0.2615, 0.4285, 0.7533], ["O", 0.0734, 0.0565, 0.5611], ["O", 0.7935, 0.9586, 0.8752], ["O", 0.8629, 0.6482, 0.7253], ["Hf", 0.2109, 0.226, 0.3489], ["O", 0.311, 0.6716, 0.426], ["O", 0.9729, 0.6026, 0.8292], ["Hf", 0.014, 0.1761, 0.4502], ["Hf", 0.0034, 0.446, 0.6546], ["N", 0.5376, 0.3432, 0.5351], ["O", 0.939, 0.4269, 0.5721], ["Si", 0.7307, 0.6002, 0.6879], ["O", 0.0043, 0.0644, 0.3829], ["Si", 0.5456, 0.0658, 0.4407], ["O", 0.8089, 0.3402, 0.6596], ["O", 0.0188, 0.3318, 0.7192], ["O", 0.074, 0.9104, 0.4504], ["O", 0.1711, 0.5966, 0.5181], ["O", 0.8208, 0.4955, 0.2943], ["O", 0.3285, 0.4167, 0.3553], ["Hf", 0.7264, 0.8492, 0.7088], ["Hf", 0.0687, 0.8857, 0.5364], ["Hf", 0.1637, 0.273, 0.8676], ["N", 0.9119, 0.9655, 0.666], ["O", 0.6418, 0.6377, 0.7276], ["O", 0.3819, 0.6833, 0.7871], ["Hf", 0.4289, 0.1342, 0.3187], ["Si", 0.122, 0.414, 0.7668], ["N", 0.3242, 0.1322, 0.489], ["O", 0.327, 0.7812, 0.3177], ["N", 0.8913, 0.1639, 0.6189], ["O", 0.1938, 0.6228, 0.8684], ["O", 0.7015, 0.5297, 0.8195], ["O", 0.7552, 0.834, 0.4388], ["O", 0.0959, 0.252, 0.301], ["O", 0.9698, 0.2793, 0.4065], ["Hf", 0.9522, 0.1389, 0.6971], ["Hf", 0.2814, 0.0042, 0.4288], ["Hf", 0.4647, 0.5708, 0.7554], ["Hf", 0.458, 0.1427, 0.545], ["Hf", 0.5382, 0.2868, 0.6963], ["N", 0.3959, 0.3138, 0.659], ["O", 0.7697, 0.7154, 0.8844], ["N", 0.2199, 0.0518, 0.3552], ["O", 0.609, 0.2063, 0.4668], ["O", 0.7159, 0.2062, 0.5637], ["Hf", 0.6851, 0.6793, 0.3891], ["O", 0.9563, 0.102, 0.783], ["O", 0.6086, 0.2534, 0.2989], ["N", 0.6343, 0.8517, 0.7905], ["Hf", 0.8909, 0.0006, 0.5811], ["O", 0.9994, 0.845, 0.8527], ["Si", 0.5669, 0.4053, 0.8155], ["Hf", 0.2412, 0.4673, 0.5531], ["Hf", 0.3143, 0.7825, 0.5009], ["O", 0.5687, 0.9669, 0.6167], ["O", 0.8398, 0.2905, 0.3028], ["Hf", 0.3642, 0.3128, 0.479], ["Si", 0.1162, 0.6381, 0.8166], ["N", 0.7566, 0.0416, 0.7155], ["Hf", 0.4939, 0.4502, 0.5937], ["O", 0.0791, 0.862, 0.6248], ["O", 0.3979, 0.2841, 0.3135], ["O", 0.4943, 0.7639, 0.9039], ["O", 0.3727, 0.036, 0.8344], ["O", 0.2235, 0.8631, 0.5426], ["Hf", 0.685, 0.9091, 0.4842], ["N", 0.3034, 0.3372, 0.5587], ["Hf", 0.1722, 0.6767, 0.3753], ["Hf", 0.6886, 0.1261, 0.6505], ["Hf", 0.7742, 0.0408, 0.805], ["O", 0.1995, 0.246, 0.4336], ["Hf", 0.9653, 0.8387, 0.6873], ["O", 0.0673, 0.6257, 0.6547], ["O", 0.1125, 0.9471, 0.7456], ["O", 0.8802, 0.8318, 0.5469], ["O", 0.5852, 0.5445, 0.3292], ["Hf", 0.2774, 0.9413, 0.7552], ["O", 0.864, 0.8453, 0.7666], ["O", 0.1895, 0.7799, 0.7934], ["O", 0.3371, 0.758, 0.5876], ["O", 0.65, 0.6005, 0.5542], ["O", 0.6935, 0.131, 0.8348], ["Hf", 0.2975, 0.2616, 0.736], ["O", 0.038, 0.0909, 0.8904], ["O", 0.7938, 0.4516, 0.5113], ["O", 0.1478, 0.4416, 0.6224], ["O", 0.5957, 0.1508, 0.7164], ["O", 0.7551, 0.5823, 0.4251], ["Hf", 0.9882, 0.5569, 0.5054], ["N", 0.067, 0.7536, 0.3396], ["O", 0.2313, 0.8198, 0.4357], ["Hf", 0.1983, 0.785, 0.6222], ["O", 0.4819, 0.7629, 0.4976], ["N", 0.4522, 0.0589, 0.3876], ["O", 0.2017, 0.1804, 0.8112], ["Hf", 0.6521, 0.3882, 0.4536], ["O", 0.3704, 0.1406, 0.7386], ["Si", 0.4926, 0.8173, 0.7582], ["O", 0.0014, 0.5824, 0.4208], ["N", 0.518, 0.7611, 0.6958], ["O", 0.8548, 0.7587, 0.3488], ["O", 0.296, 0.4382, 0.894], ["Si", 0.7507, 0.3495, 0.3178], ["N", 0.4976, 0.3804, 0.4156], ["O", 0.459, 0.9278, 0.7682], ["Si", 0.4624, 0.4201, 0.3523], ["Si", 0.419, 0.6431, 0.4488], ["O", 0.0774, 0.3428, 0.8266], ["Hf", 0.6484, 0.7828, 0.8675], ["Hf", 0.0088, 0.3383, 0.3299], ["O", 0.7591, 0.3871, 0.3847], ["O", 0.5993, 0.301, 0.7893], ["Hf", 0.0287, 0.9896, 0.8106], ["Hf", 0.028, 0.917, 0.373], ["O", 0.4239, 0.5787, 0.5962], ["O", 0.5101, 0.6035, 0.8356], ["Hf", 0.7272, 0.3749, 0.5899], ["O", 0.3634, 0.98, 0.2706], ["O", 0.1161, 0.5425, 0.7668], ["Hf", 0.8678, 0.6799, 0.8144], ["Hf", 0.2354, 0.1842, 0.6095], ["O", 0.5657, 0.2169, 0.6232], ["Hf", 0.3525, 0.6164, 0.8698], ["N", 0.8572, 0.0748, 0.5049], ["Hf", 0.8822, 0.5992, 0.3632], ["O", 0.3187, 0.0867, 0.5996], ["O", 0.1102, 0.5195, 0.3321], ["N", 0.6901, 0.8449, 0.5744], ["Si", 0.7436, 0.7369, 0.5778], ["O", 0.2971, 0.887, 0.6828], ["N", 0.6593, 0.4617, 0.654], ["N", 0.7829, 0.7284, 0.6462], ["Hf", 0.5042, 0.779, 0.6101], ["O", 0.1431, 0.1849, 0.6829], ["O", 0.4972, 0.3537, 0.8759], ["Hf", 0.8912, 0.2421, 0.5473], ["O", 0.6323, 0.0033, 0.4333], ["O", 0.5221, 0.6753, 0.4026], ["O", 0.9894, 0.697, 0.5369], ["O", 0.3607, 0.5095, 0.4798], ["H", 0.2972, 0.9601, 0.2439], ["H", 0.0728, 0.7666, 0.2972], ["H", 0.406, 0.7857, 0.326], ["H", 0.3444, 0.8634, 0.2987], ["H", 0.9473, 0.0478, 0.8996], ["H", 0.3545, 0.9752, 0.8637], ["H", 0.4692, 0.4067, 0.8929], ["H", 0.8438, 0.7826, 0.9024]]}, "structure_after_r2scan": {"lattice_angstrom": [[12.271, 0.0, 0.0], [-6.135, 10.627, 0.0], [0.0, 0.0, 23.962]], "sites_fractional": [["Mo", 0.1045, 0.6281, 0.0888], ["Te", 0.7712, 0.2981, 0.0146], ["Te", 0.7701, 0.2997, 0.1654], ["Mo", 0.269, 0.9634, 0.0902], ["Te", 0.9375, 0.6318, 0.0148], ["Te", 0.9383, 0.6305, 0.1642], ["Mo", 0.1057, 0.1281, 0.0913], ["Te", 0.7702, 0.7996, 0.0168], ["Te", 0.7707, 0.7961, 0.1661], ["Mo", 0.2646, 0.4589, 0.0906], ["Te", 0.9351, 0.1299, 0.0189], ["Te", 0.9371, 0.1314, 0.1657], ["Mo", 0.4393, 0.8003, 0.0903], ["Te", 0.1024, 0.4614, 0.0137], ["Te", 0.1029, 0.4643, 0.1667], ["Mo", 0.4392, 0.3041, 0.0882], ["Te", 0.1046, 0.9637, 0.0146], ["Te", 0.1052, 0.963, 0.1671], ["Mo", 0.6052, 0.6286, 0.0904], ["Te", 0.2657, 0.2941, 0.0143], ["Te", 0.272, 0.2972, 0.1657], ["Mo", 0.7662, 0.9625, 0.0921], ["Te", 0.4336, 0.6272, 0.0176], ["Te", 0.4364, 0.6291, 0.1646], ["Mo", 0.6069, 0.1313, 0.0904], ["Te", 0.2724, 0.7983, 0.0145], ["Te", 0.2686, 0.7939, 0.1636], ["Mo", 0.7682, 0.4639, 0.0895], ["Te", 0.4388, 0.132, 0.0155], ["Te", 0.439, 0.1373, 0.1621], ["Mo", 0.9398, 0.8002, 0.0905], ["Te", 0.606, 0.4673, 0.0129], ["Te", 0.6043, 0.4642, 0.1663], ["Mo", 0.9376, 0.3012, 0.091], ["Te", 0.6049, 0.9654, 0.0148], ["Te", 0.6021, 0.9648, 0.1674], ["O", 0.4582, 0.9905, 0.4931], ["N", 0.4819, 0.4079, 0.7622], ["Hf", 0.5622, 0.1205, 0.7967], ["O", 0.081, 0.3225, 0.5129], ["O", 0.2741, 0.4323, 0.7525], ["O", 0.0849, 0.063, 0.5592], ["O", 0.8379, 0.9556, 0.8605], ["O", 0.8801, 0.6582, 0.7261], ["Hf", 0.2217, 0.2307, 0.3482], ["O", 0.3213, 0.6757, 0.4267], ["O", 0.9905, 0.5997, 0.8353], ["Hf", 0.0259, 0.1801, 0.4497], ["Hf", 0.0145, 0.4504, 0.654], ["N", 0.5512, 0.3479, 0.5353], ["O", 0.9498, 0.4316, 0.5716], ["Si", 0.746, 0.6075, 0.6887], ["O", 0.0183, 0.0707, 0.382], ["Si", 0.5566, 0.0704, 0.4395], ["O", 0.8206, 0.3446, 0.6592], ["O", 0.0326, 0.3424, 0.7204], ["O", 0.0847, 0.9156, 0.4495], ["O", 0.182, 0.6017, 0.5189], ["O", 0.8279, 0.4974, 0.2934], ["O", 0.3392, 0.421, 0.3549], ["Hf", 0.7376, 0.8548, 0.7064], ["Hf", 0.0801, 0.8922, 0.536], ["Hf", 0.19, 0.2864, 0.87], ["N", 0.9237, 0.9743, 0.6645], ["O", 0.6524, 0.6422, 0.7262], ["O", 0.3987, 0.6892, 0.7885], ["Hf", 0.4361, 0.1342, 0.3171], ["Si", 0.1368, 0.4206, 0.7687], ["N", 0.3392, 0.1372, 0.488], ["O", 0.342, 0.7835, 0.3201], ["N", 0.9023, 0.1711, 0.6169], ["O", 0.2228, 0.6374, 0.8724], ["O", 0.7158, 0.5316, 0.8148], ["O", 0.7682, 0.839, 0.4382], ["O", 0.1074, 0.2571, 0.2997], ["O", 0.9828, 0.2824, 0.405], ["Hf", 0.9675, 0.149, 0.6951], ["Hf", 0.292, 0.0066, 0.4285], ["Hf", 0.475, 0.5749, 0.7526], ["Hf", 0.4734, 0.1478, 0.5451], ["Hf", 0.5495, 0.2923, 0.6982], ["N", 0.407, 0.3173, 0.6582], ["O", 0.7886, 0.707, 0.8847], ["N", 0.2317, 0.0553, 0.3545], ["O", 0.6206, 0.2108, 0.4656], ["O", 0.7235, 0.2128, 0.5626], ["Hf", 0.6966, 0.6812, 0.3893], ["O", 0.9735, 0.1182, 0.7794], ["O", 0.6162, 0.2538, 0.2979], ["N", 0.6476, 0.8605, 0.7887], ["Hf", 0.9015, 0.0058, 0.5798], ["O", 0.0111, 0.8453, 0.8518], ["Si", 0.5773, 0.4104, 0.8145], ["Hf", 0.248, 0.469, 0.5521], ["Hf", 0.3243, 0.7877, 0.5016], ["O", 0.5811, 0.9728, 0.6154], ["O", 0.8488, 0.2933, 0.301], ["Hf", 0.3754, 0.3165, 0.479], ["Si", 0.1371, 0.6449, 0.8219], ["N", 0.7698, 0.0502, 0.7144], ["Hf", 0.5028, 0.4551, 0.5947], ["O", 0.0898, 0.8704, 0.6248], ["O", 0.4101, 0.2877, 0.3153], ["O", 0.5371, 0.7743, 0.9043], ["O", 0.3845, 0.0412, 0.8359], ["O", 0.2346, 0.8697, 0.5424], ["Hf", 0.6946, 0.9113, 0.4831], ["N", 0.3161, 0.3426, 0.5583], ["Hf", 0.1829, 0.6789, 0.3756], ["Hf", 0.6985, 0.1326, 0.6507], ["Hf", 0.7892, 0.0488, 0.8014], ["O", 0.2119, 0.2504, 0.4334], ["Hf", 0.9808, 0.8523, 0.6889], ["O", 0.0806, 0.6301, 0.6539], ["O", 0.1166, 0.9553, 0.7498], ["O", 0.8922, 0.836, 0.5466], ["O", 0.5958, 0.5498, 0.3288], ["Hf", 0.2792, 0.9478, 0.7593], ["O", 0.869, 0.8522, 0.7648], ["O", 0.199, 0.7862, 0.7984], ["O", 0.3477, 0.7666, 0.5887], ["O", 0.6633, 0.6039, 0.5561], ["O", 0.703, 0.1289, 0.8358], ["Hf", 0.3054, 0.263, 0.7368], ["O", 0.0623, 0.1085, 0.8959], ["O", 0.806, 0.4584, 0.511], ["O", 0.1584, 0.4437, 0.6222], ["O", 0.6073, 0.1567, 0.7172], ["O", 0.7694, 0.5867, 0.4246], ["Hf", 0.9995, 0.5626, 0.5054], ["N", 0.0793, 0.7583, 0.3395], ["O", 0.2395, 0.8215, 0.4364], ["Hf", 0.2082, 0.7929, 0.6232], ["O", 0.4921, 0.7674, 0.4985], ["N", 0.4622, 0.0622, 0.3865], ["O", 0.213, 0.1871, 0.8125], ["Hf", 0.6647, 0.3938, 0.4535], ["O", 0.3784, 0.1438, 0.7389], ["Si", 0.5046, 0.823, 0.7577], ["O", 0.0117, 0.587, 0.4209], ["N", 0.5275, 0.765, 0.6951], ["O", 0.8651, 0.7615, 0.3483], ["O", 0.3261, 0.4537, 0.8924], ["Si", 0.7586, 0.351, 0.3168], ["N", 0.5121, 0.3928, 0.4169], ["O", 0.4686, 0.9316, 0.7679], ["Si", 0.4736, 0.4252, 0.3526], ["Si", 0.43, 0.6483, 0.4493], ["O", 0.0984, 0.351, 0.8292], ["Hf", 0.6764, 0.7834, 0.8609], ["Hf", 0.0175, 0.3406, 0.3281], ["O", 0.7684, 0.3891, 0.3837], ["O", 0.6039, 0.2997, 0.7919], ["Hf", 0.0197, 0.9921, 0.8182], ["Hf", 0.0385, 0.9212, 0.372], ["O", 0.4349, 0.5839, 0.5966], ["O", 0.5313, 0.6107, 0.8318], ["Hf", 0.7378, 0.3822, 0.59], ["O", 0.3691, 0.9747, 0.2708], ["O", 0.1373, 0.5521, 0.7713], ["Hf", 0.8879, 0.6764, 0.8153], ["Hf", 0.2486, 0.1886, 0.6088], ["O", 0.5776, 0.223, 0.6242], ["Hf", 0.3827, 0.6316, 0.8724], ["N", 0.8664, 0.0791, 0.5043], ["Hf", 0.8936, 0.6024, 0.3616], ["O", 0.3314, 0.0905, 0.5989], ["O", 0.1175, 0.5219, 0.3323], ["N", 0.7023, 0.8489, 0.5749], ["Si", 0.7567, 0.7416, 0.5787], ["O", 0.2953, 0.8876, 0.6874], ["N", 0.6732, 0.4672, 0.6558], ["N", 0.7976, 0.7359, 0.6471], ["Hf", 0.5133, 0.7833, 0.6095], ["O", 0.1557, 0.1901, 0.6813], ["O", 0.5077, 0.3681, 0.8755], ["Hf", 0.8973, 0.2457, 0.5454], ["O", 0.6428, 0.0065, 0.4326], ["O", 0.5351, 0.6821, 0.4041], ["O", 0.0038, 0.7025, 0.5382], ["O", 0.3709, 0.5148, 0.4803], ["H", 0.2891, 0.9444, 0.2525], ["H", 0.0851, 0.7695, 0.297], ["H", 0.4206, 0.7904, 0.3317], ["H", 0.3592, 0.8646, 0.2996], ["H", 0.9871, 0.0749, 0.9186], ["H", 0.3638, 0.9811, 0.8658], ["H", 0.4747, 0.4208, 0.8883], ["H", 0.8625, 0.7751, 0.9026]]}, "definitions": "The barrier for holes is the channel's valence edge less the insulator's, and that for electrons is the insulator's conduction edge less the channel's. By our own rule, the glass's valence edge passes over one filled level for every 20 anions, which in oxides usually puts it 0.2 to 0.7 eV under the highest, and with nitrogen can put it further. Its conduction edge passes over up to as many empty levels that are spread over fewer than ten atoms.", "run_times": ["r²SCAN and HSE06 on the channel in our DFT code, 2 runs (3 to 12 atoms): 17 to 235 s each on 16 vCPUs (AMD EPYC, Intel Xeon).", "melt, quench and vibrations of the glass with PET-MAD, 6 runs (99 atoms): 924 to 2,653 s each on 4 vCPUs (AMD EPYC, Intel Xeon).", "r²SCAN relaxation of the glass in our DFT code, 6 runs (99 atoms): 152 to 981 s each on 16 vCPUs (AMD EPYC, Intel Xeon).", "levels of the glass in our DFT code, once with HSE06 and twice with dielectric-dependent PBE0, 6 runs (99 atoms): 371 to 793 s each on 16 vCPUs (AMD EPYC, Intel Xeon).", "melt and quench of the film with PET-MAD, 16 runs (153 atoms): 933 to 1,965 s each on 4 vCPUs (AMD EPYC, Intel Xeon).", "relaxation of the sheet on the film with PET-MAD and D3, 16 runs (189 atoms): 370 to 1,001 s each on 4 vCPUs (AMD EPYC, Intel Xeon).", "r²SCAN+rVV10 relaxation of the stack in our DFT code, 16 runs (189 atoms): 131 to 478 s each on 16 vCPUs (AMD EPYC, Intel Xeon)."]}